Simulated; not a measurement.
{"conductor": "RhAl (CsCl type)", "space_group": "Pm-3m (221)", "shape": "a free-standing (111) film with both faces ending in Al", "atoms_in_the_bare_cut's_repeat": "Al11Rh10", "nominal_thickness_nm_at_r²SCAN's_lattice": 1.8, "series": ["The (111) films of RhAl (CsCl type) with both faces ending in Al", "Conductors' bare films of about 1.8 nm in thickness"], "about": "The ballistic conductance counts the channels that are open along the current, with the atoms at rest. It's the most that this perfect periodic structure could pass, with ideal contacts, and isn't a resistivity: a real line conducts far less once it's longer than a mean free path, and roughness can scatter its surface's states most.", "method": "Plane-wave PAW DFT in VASP, in r²SCAN, PBEsol, RPBE and PBEsol+SOC, at 450 eV, with the datasets Al and Rh_pv, about 15 Å of vacuum and no dipole correction. The structure is r²SCAN's, and in PBEsol and RPBE it's scaled evenly to that method's own bulk volume, without being relaxed again. PBEsol+SOC adds spin–orbit coupling to PBEsol's converged potential, without further self-consistency. The self-consistent run, which gives the work function, has a Gaussian smearing of 0.06 eV, and k-points that span 60 Å or more. In its fixed potential we took the bands and their slopes at 628 k-points in r²SCAN, on a mesh that is 3 times as fine near the Fermi level. Our own script then continued each level linearly across its cell of that mesh, found the chemical potential at 300 K, and averaged the number of open channels over the electrons' energies. The bulk's values are calculated likewise, along the same direction. The nominal thickness is that of a layer that holds the conductor's atoms at the bulk's mean volume for an atom. The excess energy is at 0 K, over as much of the bulk crystal as its atoms make, with the rest as Al metal. That is a lower bound, as the conductor may form a richer compound before it can stand beside that element. 1 fΩ m² is 10⁻¹⁵ Ω m², and one quantum is 77.5 µS.", "structure_found_by": "It's a flat cut through the crystal. It keeps r²SCAN's bulk lattice along its plane, in the shortest repeat. PBEsol relaxed all its atoms, both as cut and from a shaken start with no symmetry. The shaken one ended no lower, to within 7 meV, so r²SCAN then relaxed the other. Longer repeats and other packings weren't searched, so it needn't be the lowest form, and a real film might reconstruct or break up. r²SCAN's relaxation has 0.1 eV of smearing, and k-points that span 40 Å or more. With those it also tried a start with parallel moments and one with mixed signs. No moment of 0.1 μB stayed that lowers the cell by 3 meV, so the final runs start with no spin.", "tests": "Our sums gave free electrons' exact conductance within 1% in one, two and three dimensions, but they can miscount at a node or a small gap, usually upwards, unless the mesh there is very fine. Several metals' bulk conductances are within about 1% of those that a second code, our DFT code, gave by another method, and CoSi's and CuAl2's within 3%. A finer mesh moved most tested bulks' by at most about 1%. In seven films, of Cu, Ru, Mo, NiAl, MoP, CoSi and NbAs, a cutoff of 600 eV, 5 Å more vacuum, denser k-points or a finer mesh for the bands moved r²SCAN's conductance by at most 1.1%, its excess energy by 0.4% and its work function by 0.03 eV (0.7%). ", "lab_check": "The conductance hasn't been checked against measurements. The work functions missed our check, on 24 clean faces of ten elements, in films of 1.5 nm or more, against Derry, Kern and Worth's recommended values (as arXiv:1902.07811 quotes them). On average r²SCAN's were 0.28 eV (5.9%) off, PBEsol's 0.20 eV (4.2%) and RPBE's 0.41 eV (8.7%), mostly too low, where our mark was 5%. Their changes between faces were 38 to 43% off, against a mark of 35%, though about 89% had the right sign.", "results": {"r²SCAN": {"ballistic_conductance_along": {"[10-1]": {"in_quanta_of_2e2_over_h_per_nm_of_width": 10.4, "per_area_of_the_cross_section_per_fOhm_m2": 0.447, "the_bulk's_per_fOhm_m2": 0.412, "over_the_bulk's": 1.09, "quanta_with_the_chemical_potential_shifted_by_eV": {"-0.2": 10.4, "-0.1": 10.7, "+0.1": 9.66, "+0.2": 8.95}, "conductivity_over_the_bulk's_if_all_states_had_one_lifetime": 0.788}, "[1-21]": {"in_quanta_of_2e2_over_h_per_nm_of_width": 10.4, "per_area_of_the_cross_section_per_fOhm_m2": 0.448, "the_bulk's_per_fOhm_m2": 0.426, "over_the_bulk's": 1.05, "quanta_with_the_chemical_potential_shifted_by_eV": {"-0.2": 10.2, "-0.1": 10.6, "+0.1": 9.73, "+0.2": 9.07}, "conductivity_over_the_bulk's_if_all_states_had_one_lifetime": 0.788}}, "density_of_states_at_the_chemical_potential_per_eV_and_atom_of_the_conductor": 0.295, "the_bulk's_density_of_states": 0.217, "work_function_eV": 4.69, "excess_energy_eV_per_atom": 0.147, "excess_energy_per_nominal_surface_J_m2": 1.61}, "PBEsol": {"lengths_scaled_by": 0.9982, "ballistic_conductance_along": {"[10-1]": {"in_quanta_of_2e2_over_h_per_nm_of_width": 10.6, "per_area_of_the_cross_section_per_fOhm_m2": 0.456, "the_bulk's_per_fOhm_m2": 0.423, "over_the_bulk's": 1.08, "quanta_with_the_chemical_potential_shifted_by_eV": {"-0.2": 10.3, "-0.1": 10.7, "+0.1": 9.82, "+0.2": 9.07}, "conductivity_over_the_bulk's_if_all_states_had_one_lifetime": 0.786}, "[1-21]": {"in_quanta_of_2e2_over_h_per_nm_of_width": 10.7, "per_area_of_the_cross_section_per_fOhm_m2": 0.459, "the_bulk's_per_fOhm_m2": 0.437, "over_the_bulk's": 1.05, "quanta_with_the_chemical_potential_shifted_by_eV": {"-0.2": 10.2, "-0.1": 10.7, "+0.1": 9.9, "+0.2": 9.19}, "conductivity_over_the_bulk's_if_all_states_had_one_lifetime": 0.786}}, "density_of_states_at_the_chemical_potential_per_eV_and_atom_of_the_conductor": 0.308, "the_bulk's_density_of_states": 0.233, "work_function_eV": 4.62, "excess_energy_eV_per_atom": 0.151, "excess_energy_per_nominal_surface_J_m2": 1.66}, "RPBE": {"lengths_scaled_by": 1.0138, "ballistic_conductance_along": {"[10-1]": {"in_quanta_of_2e2_over_h_per_nm_of_width": 10.6, "per_area_of_the_cross_section_per_fOhm_m2": 0.449, "the_bulk's_per_fOhm_m2": 0.42, "over_the_bulk's": 1.07, "quanta_with_the_chemical_potential_shifted_by_eV": {"-0.2": 9.93, "-0.1": 10.7, "+0.1": 9.67, "+0.2": 9.0}, "conductivity_over_the_bulk's_if_all_states_had_one_lifetime": 0.776}, "[1-21]": {"in_quanta_of_2e2_over_h_per_nm_of_width": 10.7, "per_area_of_the_cross_section_per_fOhm_m2": 0.452, "the_bulk's_per_fOhm_m2": 0.434, "over_the_bulk's": 1.04, "quanta_with_the_chemical_potential_shifted_by_eV": {"-0.2": 9.84, "-0.1": 10.6, "+0.1": 9.75, "+0.2": 9.11}, "conductivity_over_the_bulk's_if_all_states_had_one_lifetime": 0.776}}, "density_of_states_at_the_chemical_potential_per_eV_and_atom_of_the_conductor": 0.328, "the_bulk's_density_of_states": 0.254, "work_function_eV": 4.47, "excess_energy_eV_per_atom": 0.126, "excess_energy_per_nominal_surface_J_m2": 1.34}, "PBEsol+SOC": {"lengths_scaled_by": 0.9982, "ballistic_conductance_along": {"[10-1]": {"in_quanta_of_2e2_over_h_per_nm_of_width": 10.6, "per_area_of_the_cross_section_per_fOhm_m2": 0.458, "the_bulk's_per_fOhm_m2": 0.422, "over_the_bulk's": 1.09, "quanta_with_the_chemical_potential_shifted_by_eV": {"-0.2": 10.2, "-0.1": 10.5, "+0.1": 9.81, "+0.2": 9.04}, "conductivity_over_the_bulk's_if_all_states_had_one_lifetime": 0.79}, "[1-21]": {"in_quanta_of_2e2_over_h_per_nm_of_width": 10.7, "per_area_of_the_cross_section_per_fOhm_m2": 0.461, "the_bulk's_per_fOhm_m2": 0.436, "over_the_bulk's": 1.06, "quanta_with_the_chemical_potential_shifted_by_eV": {"-0.2": 10.1, "-0.1": 10.5, "+0.1": 9.92, "+0.2": 9.19}, "conductivity_over_the_bulk's_if_all_states_had_one_lifetime": 0.79}}, "density_of_states_at_the_chemical_potential_per_eV_and_atom_of_the_conductor": 0.318, "the_bulk's_density_of_states": 0.234}}, "agreement_on_the_conductance_per_area": {"[10-1]": {"range_across_methods_as_percent_of_their_mean": 2, "it_is": "above the bulk's in every method"}, "[1-21]": {"range_across_methods_as_percent_of_their_mean": 3, "it_is": "above the bulk's in every method"}}, "inside_the_film": {"about": "In r²SCAN. The shares of the conductance along [10-1] weigh each state by its projections on the atoms' spheres, which favour d orbitals.", "layers": 21, "spacings_of_the_top_layers_in_the_bulk_and_here_A": [[0.86, 0.864], [0.86, 0.631], [0.86, 1.076]], "percent_of_the_conductance_by_layer_from_the_top": [["Al", 3.1], ["Rh", 13.0], ["Al", 1.5], ["Rh", 7.6], ["Al", 0.7], ["Rh", 8.0], ["Al", 0.9], ["Rh", 7.6], ["Al", 0.7], ["Rh", 6.7], ["Al", 0.5], ["Rh", 6.7], ["Al", 0.7], ["Rh", 7.6], ["Al", 0.9], ["Rh", 8.0], ["Al", 0.7], ["Rh", 7.6], ["Al", 1.5], ["Rh", 13.0], ["Al", 3.1]]}, "structure_in_r²SCAN": {"repeat_A": [[4.2107, 0.0, 0.0], [2.1054, 3.6466, 0.0]], "currents'_directions": {"[10-1]": [1.0, 0.0, 0.0], "[1-21]": [0.0, -1.0, 0.0]}, "atoms_A": [["Al", 2.105, 1.216, 7.58], ["Rh", 4.211, 2.431, 8.444], ["Al", 0.0, 0.0, 9.075], ["Rh", 2.105, 1.216, 10.151], ["Al", 4.211, 2.431, 10.923], ["Rh", 0.0, 0.0, 11.824], ["Al", 2.105, 1.216, 12.659], ["Rh", 4.211, 2.431, 13.534], ["Al", 0.0, 0.0, 14.369], ["Rh", 2.105, 1.216, 15.246], ["Al", 4.211, 2.431, 16.1], ["Rh", 0.0, 0.0, 16.954], ["Al", 2.105, 1.216, 17.831], ["Rh", 4.211, 2.431, 18.666], ["Al", 0.0, 0.0, 19.541], ["Rh", 2.105, 1.216, 20.376], ["Al", 4.211, 2.431, 21.277], ["Rh", 0.0, 0.0, 22.049], ["Al", 2.105, 1.216, 23.125], ["Rh", 4.211, 2.431, 23.756], ["Al", 0.0, 0.0, 24.62]]}, "run_times": ["r²SCAN relaxation of a bulk crystal, in VASP, 4 runs (1 to 2 atoms): 12 to 41 s each on 16 vCPUs (AMD EPYC, Intel Xeon).", "r²SCAN bands of a bulk crystal, in VASP (2 atoms): 330 s on 16 vCPUs (AMD EPYC).", "PBEsol relaxation of a bulk crystal, in VASP, 4 runs (1 to 2 atoms): 6 to 13 s each on 16 vCPUs (AMD EPYC).", "PBEsol bands of a bulk crystal, in VASP (2 atoms): 99 s on 16 vCPUs (AMD EPYC).", "RPBE relaxation of a bulk crystal, in VASP, 4 runs (1 to 2 atoms): 6 to 17 s each on 16 vCPUs (AMD EPYC, Intel Xeon).", "RPBE bands of a bulk crystal, in VASP (2 atoms): 109 s on 16 vCPUs (AMD EPYC).", "PBEsol bands with spin–orbit coupling of a bulk crystal, in VASP (2 atoms): 433 s on 16 vCPUs (AMD EPYC).", "PBEsol relaxation of a film, in VASP, 2 runs (21 atoms): 279 to 1,583 s each on 16 vCPUs (AMD EPYC, Intel Xeon).", "r²SCAN relaxation of a film, in VASP (21 atoms): 803 s on 16 vCPUs (AMD EPYC).", "r²SCAN single point of a film, in VASP, 2 runs (21 atoms): 954 to 1,066 s each on 16 vCPUs (AMD EPYC, Intel Xeon).", "r²SCAN bands of a film, in VASP (21 atoms): 10,032 s on 16 vCPUs (Intel Xeon).", "r²SCAN single point of a bulk crystal, in VASP, 2 runs (1 to 2 atoms): 20 to 68 s each on 16 vCPUs (AMD EPYC, Intel Xeon).", "PBEsol bands of a film, in VASP (21 atoms): 4,552 s on 16 vCPUs (AMD EPYC).", "PBEsol single point of a bulk crystal, in VASP, 2 runs (1 to 2 atoms): 5 to 27 s each on 16 vCPUs (AMD EPYC, Intel Xeon).", "RPBE bands of a film, in VASP (21 atoms): 6,745 s on 16 vCPUs (Intel Xeon).", "RPBE single point of a bulk crystal, in VASP, 2 runs (1 to 2 atoms): 32 to 37 s each on 16 vCPUs (AMD EPYC).", "PBEsol bands with spin–orbit coupling of a film, in VASP (21 atoms): 21,576 s on 16 vCPUs (AMD EPYC)."]}